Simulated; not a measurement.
{"formula": "Ta2GeB", "space_group": "P6_3/mmc", "property": "relaxed structure and formation energy", "method": {"name": "r²SCAN", "program": "dft", "known_error": "On alloys and other crystals with few anions or none in our tests, it missed measured formation enthalpies by 0.05 eV per atom and volumes by 1.5% on average. Its competing phases and elements may have used any of our builds. Put on one zero, their energies agreed within 0.13 meV per atom in nine of ten, but about one magnetic run in fifty ended in another state."}, "notes": ["A learned potential took the relaxation's first steps, and DFT finished it. No distortion of lower symmetry was looked for, except any that an order of spins or orbitals brings, so the crystal may be unstable against one.", "The values with spin–orbit coupling rest on a further run, with no atom moved. All the others leave it out.", "The hull is built from a list of measured and predicted phases of these elements, in the same method. Most of those were relaxed by a learned potential and then loosely by DFT, which in a few left the potential's cell as it was.", "In our tests the cohesive energies of 22 transition metals missed by 0.4 eV per atom on average, and a compound carries its elements' errors in proportion.", "The states at the Fermi level are averaged over about 0.1 eV.", "The formation energy is relative to bcc Ta, diamond Ge and α-rhombohedral B.", "Our list of phases has no other structure of this formula, so none was compared."], "structure": {"cell": {"a": 3.275, "c": 12.634}, "sites": [["Ta", "4f", "1/3", "2/3", 0.5974], ["Ge", "2c", "1/3", "2/3", 0.25], ["B", "2a", 0, 0, 0]], "relaxed_in": "r²SCAN", "before_relaxation": {"source": "a calculated one from the Open Quantum Materials Database", "space_group": "P6_3/mmc", "cell": {"a": 3.282, "c": 12.771}, "sites": [["Ta", "4f", "1/3", "2/3", 0.5966], ["Ge", "2c", "1/3", "2/3", 0.25], ["B", "2a", 0, 0, 0]]}}, "values": {"formation_energy_eV_per_atom": -0.549, "energy_above_hull_meV_per_atom": 69, "cohesive_energy_eV_per_atom": 7.05, "band_gap_eV": 0.0, "states_at_fermi_level_per_eV_per_atom": 0.43, "unenhanced_sommerfeld_coefficient_mJ_per_K2_per_mol_of_atoms": 1.0, "density_g_per_cm3": 12.6, "volume_Å3_per_atom": 14.67, "magnetic_order": "none", "formation_energy_with_spin_orbit_eV_per_atom": -0.554, "band_gap_with_spin_orbit_eV": 0.0, "states_at_fermi_level_with_spin_orbit_per_eV_per_atom": 0.42, "dimensions_of_bonding": 3, "is_polar": false, "nearest_neighbours_Å": {"Ta–B": 2.26, "Ta–Ge": 2.7}, "neighbours": {"Ta": "3 B at 2.26 Å, 3 Ge at 2.70 Å and 9 Ta (3 at 3.10 and 6 at 3.27 Å)", "Ge": "6 Ta at 2.70 Å [trigonal prism]", "B": "6 Ta at 2.26 Å [BTa₆ octahedron, angles 87 to 93°]"}, "shortest_distances_of_other_pairs_Å": {"Ge–Ge": 3.27}, "lowest_mixture_of_other_formulas": [{"formula": "Ta10Ge6B", "space_group": "P-31m", "share_of_atoms": 0.472, "formation_energy_eV_per_atom": -0.477, "structure_is_by_analogy": true}, {"formula": "TaB", "space_group": "Cmcm", "share_of_atoms": 0.444, "formation_energy_eV_per_atom": -0.884, "structure_is_from": "the Materials Project"}, {"formula": "Ge", "share_of_atoms": 0.083}], "energy_above_that_mixture_meV_per_atom": 69}, "notes_on_the_results": {"notes": ["No lower state came from starting with parallel spins."]}, "run_times": {"relaxation_and_ground_state": ["The learned potential PET-MAD, first guess at the structure, which DFT may not use (8 atoms): 15 s on 4 vCPUs (Intel Xeon).", "r²SCAN single point, 5 runs (8 atoms): from 5 s (98 k-points, spin-polarised) to 17 s (363 k-points, spin-polarised, light settings) on 4 vCPUs, summing to 54 s.", "r²SCAN relaxation (8 atoms, 363 k-points, 6 steps): 8 s on 4 vCPUs (AMD EPYC).", "r²SCAN relaxation (8 atoms, 900 k-points, 5 steps): 7 s on 16 vCPUs (Intel Xeon).", "r²SCAN single point with band energies (8 atoms, 576 k-points, bands at 184 k-points): 10 s on 4 vCPUs (AMD EPYC).", "r²SCAN single point with density of states (8 atoms, 243 k-points, 1,944-point k-mesh for the density of states): 20 s on 4 vCPUs (Intel Xeon).", "r²SCAN+SOC single point with density of states (8 atoms, 243 k-points, 1,944-point k-mesh for the density of states): 14 s on 16 vCPUs (AMD EPYC).", "Together these used 13 vCPU-minutes."]}}